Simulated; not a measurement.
{"formula": "Mg(IO3)2", "space_group": "P2_1", "property": "lattice thermal conductivity", "of": {"temperature_K": 600}, "method": {"name": "the phonons' Boltzmann equation with three-phonon, four-phonon and isotope scattering, and wave-like tunnelling between branches, on forces from r²SCAN", "program": "The DFT code, phono3py 4.13 and FourPhonon 1.3, with our own scripts for the force constants", "known_error": "In our test of r²SCAN near 300 K on 7 crystals with such strongly damped phonons, it was typically a factor of 1.4 from the measured value, and mostly too low."}, "notes": ["The crystal is taken as perfectly ordered, and any mixing of its elements on one kind of site, as in a solid solution, would usually lower the conductivity, and greatly if their masses differ widely.", "The conductivity is a mean over directions, for the perfect lattice as it is at 0 K, whether or not that survives to this temperature.", "The force constants were fitted to the forces in 142 randomly displaced supercells, with Born charges found by perturbation theory with r²SCAN.", "The strongest bonds set the cubic forces' share, which says little of a loosely held atom.", "The carriers' medians are weighted by the heat that each mode carries, and that of the free path needn't be the product of the other two. These medians follow whichever modes still carry the heat, so more scattering can raise them.", "Branches are counted from the lowest at each wavevector.", "The phonons' mesh has 405 wavevectors, and a listed mode's share of the heat is that of all its equivalent wavevectors together. The modes nearest Γ also stand for the longer waves that the mesh misses, so their shares, and those of the lowest frequencies, depend on the mesh. The four-phonon rates are sampled at random, so the lifetime and share of a mode that is scattered mostly that way can be far off.", "Tunnelling between branches is in the conductivity, and is left out of the shares of the heat and of the medians.", "An element's sites are numbered in the order in which the structure lists them.", "Wavevectors q are in the reciprocal axes of the conventional cell.", "The values leave out spin–orbit coupling.", "The remaining notes are on the crystal's structure and ground state.", "The gap in r²SCAN is typically 20 to 30% too narrow, by our tests."], "caution": "Some of these results are doubtful; see the notes after them.", "values": {"conductivity_W_per_m_K": 1.4, "conductivity_by_axis_W_per_m_K": {"a": 1.7, "b": 0.95, "c": 1.6}, "isotopically_pure_conductivity_W_per_m_K": 1.4, "conductivity_in_100_nm_grains_W_per_m_K": 1.3, "conductivity_by_axis_within_one_100_nm_grain_W_per_m_K": {"a": 1.5, "b": 0.83, "c": 1.5}, "frequency_below_which_heat_is_carried_in_100_nm_grains_cm-1": {"50%": 46, "90%": 137}, "percent_of_heat_by_the_lowest_three_branches_in_100_nm_grains": 67, "lattice_thermal_diffusivity_mm2_per_s": 0.56, "isochoric_heat_capacity_MJ_per_m3_K": 2.55, "heat_carriers": {"median_free_path_nm": 10, "median_speed_km_per_s": 2.3, "median_lifetime_ps": 4.3, "percent_of_heat_capacity_that_carries_half_the_heat": 0.69}, "frequency_below_which_heat_is_carried_cm-1": {"50%": 43, "90%": 120}, "percent_of_heat_by_frequency_cm-1": {"0 to 25": 20, "25 to 50": 39, "50 to 75": 20, "75 to 100": 8, "100 to 125": 4, "125 to 150": 2, "150 to 175": 1, "175 to 200": 1, "200 to 225": 1, "over 225": 5}, "percent_of_heat_by_branch": {"1": 25, "2": 23, "3": 24, "4": 6, "5": 5, "6": 2, "7 to 54": 15}, "modes_that_carry_the_most_heat": [{"branch": 3, "at": "q = (0, 1/9, 0)", "equivalent_wavevectors": 2, "frequency_cm-1": 22, "speed_km_per_s": 3.0, "lifetime_ps": 25, "percent_of_heat": 3.5}, {"branch": 3, "at": "q = (0, 0, 1/5)", "equivalent_wavevectors": 2, "frequency_cm-1": 33, "speed_km_per_s": 4.5, "lifetime_ps": 10, "percent_of_heat": 3.1}, {"branch": 3, "at": "q = (1/9, 0, 0)", "equivalent_wavevectors": 2, "frequency_cm-1": 31, "speed_km_per_s": 4.3, "lifetime_ps": 12, "percent_of_heat": 3.0}, {"branch": 3, "at": "q = (0, 1/9, 1/5)", "equivalent_wavevectors": 4, "frequency_cm-1": 46, "speed_km_per_s": 4.2, "lifetime_ps": 6.0, "percent_of_heat": 2.7}, {"branch": 3, "at": "q = (1/9, 1/9, 0)", "equivalent_wavevectors": 4, "frequency_cm-1": 40, "speed_km_per_s": 4.0, "lifetime_ps": 6.5, "percent_of_heat": 2.6}, {"branch": 1, "at": "q = (0, 1/9, 1/5)", "equivalent_wavevectors": 4, "frequency_cm-1": 17, "speed_km_per_s": 2.3, "lifetime_ps": 16, "percent_of_heat": 2.2}, {"branch": 1, "at": "q = (1/9, 1/9, 0)", "equivalent_wavevectors": 4, "frequency_cm-1": 19, "speed_km_per_s": 2.0, "lifetime_ps": 20, "percent_of_heat": 2.0}, {"branch": 2, "at": "q = (1/9, 0, 0)", "equivalent_wavevectors": 2, "frequency_cm-1": 19, "speed_km_per_s": 2.8, "lifetime_ps": 17, "percent_of_heat": 1.9}], "heat_capacity_weighted_anharmonic_linewidth_percent_of_frequency": 5.5, "cubic_forces_at_classical_thermal_displacements_percent_of_harmonic": 23, "four_phonon_percent_of_heat_carrying_phonons_scattering": 15, "tunnelling_percent_of_conductivity": 31}, "structure": {"cell": {"a": 5.506, "b": 5.161, "c": 9.457, "beta": 90.33}, "sites": [["Mg", "2a", 0.2325, 0, 0.2455], ["I", "2a", 0.2622, 0.5734, 0.5669], ["I", "2a", 0.2697, 0.0924, 0.8994], ["O", "2a", 0.0127, 0.2331, 0.3731], ["O", "2a", 0.089, 0.2875, 0.7786], ["O", "2a", 0.1567, 0.2143, 0.0662], ["O", "2a", 0.3322, 0.7843, 0.4195], ["O", "2a", 0.4494, 0.7764, 0.1073], ["O", "2a", 0.4712, 0.7216, 0.6925]], "relaxed_in": "r²SCAN", "starting_structure": "a calculated one from the Materials Project"}, "ground_state": {"method": "r²SCAN", "program": "dft", "energy_above_hull_meV_per_atom": 0, "magnetic_order": "none"}, "notes_on_the_results": {"notes": ["The conductivity would be 13% higher without four-phonon scattering, and unchanged in the relaxation-time approximation.", "Our own correction for the longest sound waves, which phono3py's mesh samples poorly, gives 11% of the conductivity.", "The grains' walls are taken to scatter every phonon. The conductivity in grains includes 0.44 W/(m K) of tunnelling, which was calculated again with the walls' scattering added to the modes' widths. The values by axis within one grain include tunnelling.", "Tunnelling isn't calculated again for the mean values without four-phonon scattering and with one isotope of each element, but is held at 0.44 W/(m K).", "By the fitted force constants, the lowest optical mode at Γ is 60 cm⁻¹, with 65% of its kinetic energy on I (36% on I1 and 29% on I2) and 34% on O (14% on O4); and the lowest mode of the waves that double the cell, at q = (0, 0, 1/2), is 40 cm⁻¹, with 72% of its kinetic energy on I (49% on I1 and 23% on I2) and 25% on O (10% on O4). Under 40 cm⁻¹ the fit can be off by tens of cm⁻¹, and can hide a weak instability. A mode can be low because its atoms are heavy, so these shares needn't show which atom is held most loosely.", "At 600 K its phonons are strongly damped. Heat then also shifts their frequencies, which is left out, and can change the value by a third or more.", "A separate calculation of its harmonic spectrum, by frozen waves, found no imaginary mode at its own wavevectors.", "The remaining notes are on the crystal's structure and ground state.", "Only estimates put some other structures of this formula higher, so one may still be lower. They rest on stored DFT results in the DFT code's r²SCAN+rVV10, shifted by a fit to the scale of the DFT code's r²SCAN. Only the shift depends on structures that a learned potential relaxed."]}, "run_times": {"this_property": ["Drawing of randomly displaced supercells: 3 s on 4 vCPUs (AMD EPYC).", "r²SCAN single point, 110 runs: from 8 s (72 atoms, 4 k-points) to 20 s (90 atoms, 2×2×2 k-mesh) on 16 vCPUs, summing to 23 min.", "r²SCAN single point, 36 runs (54 atoms): from 15 s (4 k-points) to 30 s (6 k-points) on 4 vCPUs (AMD EPYC), summing to 14 min.", "r²SCAN DFPT permittivity and Born charges with their ground state (18 atoms, 36 k-points, further k-points of its own for the field's response): 17 s on 16 vCPUs (AMD EPYC).", "phono3py and FourPhonon, phonon Boltzmann transport with three-phonon scattering and randomly sampled four-phonon processes, after a fit of force constants to given forces (18 atoms, 405 three-phonon q-points): 9.8 min on 16 vCPUs (AMD EPYC).", "Together these used 9.7 vCPU-hours."]}}